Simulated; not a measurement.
{"formula": "SrBi3", "space_group": "Pm-3m", "property": "Bader charges", "method": {"name": "r²SCAN+rVV10, with Bader's analysis of the density", "program": "our DFT code", "known_error": "In our tests on over 100 crystals, our DFT code's and VASP's mean charges of an element differed by 0.01 e in the median, and by about 0.3 e at most, in perchlorates, where our DFT code's match a calculation with all the electrons."}, "notes": ["A Bader charge is not an oxidation state: in a salt it's usually smaller, and in an alloy it also counts how the atoms share the space.", "Our own script averages the atoms' charges, and gives any maximum of the density on a bond between two like atoms of a non-metal or metalloid to those atoms.", "Electrons between the atoms, as in an electride, count as an atom's unless the density has a maximum there.", "The values leave out spin–orbit coupling."], "structure": {"cell": {"a": 5.019}, "sites": [["Sr", "1a", 0, 0, 0], ["Bi", "3c", 0, 0.5, 0.5]], "relaxed_in": "r²SCAN+rVV10", "starting_structure": "a calculated one from the Materials Project"}, "values": {"mean_charges_e": {"Sr": 1.34, "Bi": -0.45}, "mean_basin_volumes_Å3": {"Sr": 19.8, "Bi": 35.5}}, "ground_state": {"method": "r²SCAN+rVV10", "program": "our DFT code", "energy_above_hull_meV_per_atom": 35, "magnetic_order": "none"}, "run_times": {"this_property": ["Our DFT code, r²SCAN+rVV10 single point with Bader charges (4 atoms, 13×13×13 k-mesh): 9 s on 4 vCPUs (AMD EPYC)."]}}